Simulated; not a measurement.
{"title": "Br* + H* → HBr(g), at the two atoms of one dimer (Si–Br and Ge–H) on otherwise Cl-covered Si(001)-2×1", "sort": "recombinative desorption", "process": "epitaxy on Si from the vapour, or its doping, pretreatment or contamination", "equation": "Br* + H* → HBr(g)", "surface": "Cl-covered Si(001)-2×1: rows of dimers, eight to a cell. Each dangling bond bears Cl, except at the reacting site. The site is the two atoms of one dimer (Si and Ge), of which the first bears Br and the second H. In the equation, * marks a group on the surface.", "series": [{"series": "recombinative desorption, as the reaction changes (crystal: Si; face: (001)-2×1; cover of the other sites: Cl; site: the two atoms of one dimer; site's atoms: Si and Ge)", "what_changes": "the reaction", "here": "Br* + H* → HBr(g), at the two atoms of one dimer (Si–Br and Ge–H)"}, {"series": "recombinative desorption, as the cover of the other sites changes (reaction: Br* + H* → HBr(g); crystal: Si; face: (001)-2×1; at the two atoms of one dimer (Si–Br and Ge–H))", "what_changes": "the cover of the other sites", "here": "Cl"}, {"series": "recombinative desorption, as the site's atoms change (reaction: Br* + H* → HBr(g); crystal: Si; face: (001)-2×1; cover of the other sites: Cl; site: the two atoms of one dimer)", "what_changes": "the site's atoms", "here": "at the two atoms of one dimer (Si–Br and Ge–H)"}, {"series": "recombinative desorption, as the face changes (reaction: Br* + H* → HBr(g); crystal: Si; cover of the other sites: Cl; site's atoms: Si and Ge)", "what_changes": "the face", "here": "(001)-2×1, at the two atoms of one dimer (Si–Br and Ge–H)"}], "method": {"slab": "The slab has 7 atomic layers, and was built at the bulk's r²SCAN+rVV10 lattice constants. Its lowest two layers are held, as is the underside's ending of H. The top's reconstruction and cover were chosen, and weren't tested against others. For this record DFT relaxed all but the 64 held atoms of the slab's 160 (GeSi₁₁₁H₃₃BrCl₁₄), in a periodic cell of 15.37 by 15.37 Å at 90° (2.36 nm²) that is 25 Å high. Any DFT that went into making the slab beforehand, as for its lattice constants, was done in our DFT code, another plane-wave PAW code.", "dft": "Plane-wave PAW DFT in VASP 6.6.1, with a cutoff of 500 eV, the single k-point (0.25, 0.25), Gaussian smearing of 0.02 eV and a dipole correction. Each gas is one molecule in a box, at the same cutoff. The PAW datasets are VASP's Br_GW, Cl_h, Ge_d, H_GW and Si, whose projectors are applied in real space on slabs. Structures were converged on r²SCAN+rVV10's own forces, to 0.03 eV/Å unless a doubt says otherwise, by our optimiser, in which a learned potential only chooses the next point. Each energy is then a single point from a fresh start, with its total moment held at a whole number. Where a closed shell on a slab had orbitals that polarise easily, or a narrow gap, a start with opposed moments was tried too, and a triplet if that won, if the gap was narrow or, in r²SCAN+rVV10, if one atom had filled and empty levels close together. A molecule with a small gap was tried at other total moments. Other methods began from r²SCAN+rVV10's moments, and on a slab kept an open shell's total. The lowest state is given, and that search can miss a lower one. The values in HSE06-D3(BJ), rev-vdW-DF2 and RPBE are such single points on r²SCAN+rVV10's structures, and not those methods' own minima or saddles. RPBE has no dispersion term, so can put a state that dispersion binds, as it does a large adsorbed molecule, far too high. Short launches in RPBE start each run, seed its spins, and print the charges of r²SCAN+rVV10's orbitals, which they then hold still. Their energies and forces, of which VASP can warn, aren't used.", "search": "Paths were searched with the potential PET-MAD (PET-MAD-S 1.6, learned from r²SCAN without spin), with D3(BJ) added. From 3 choices of reacting atoms it relaxed 283 poses with the bonds half made, tried to climb from 3 of them to saddles, and drove the bonds from 30 other starts, and found 33 paths, repeats included. One of the lowest paths was then tried in DFT. A path, or another reaction altogether, may exist.", "zero_point_terms": "They are harmonic, from the vibrations of 8 atoms at and around the reacting bonds, with all the others held. Each is for r²SCAN+rVV10's own states, and needn't suit a method whose value is between others. DFT's are from central differences of 0.03 Å, which soften the turning of an X–H, so that a free H₂'s or HF's reads up to about 200i cm⁻¹. "}, "known_errors": ["This sort of step missed our check against measurements. Against 6 measured barriers to the desorption of H₂ from Si, Ge and diamond, and of HCl and HBr from Ge, with zero-point terms added and the lowest of our mechanisms for each, r²SCAN+rVV10 was off by 0.33 eV on average (15% of their mean size), and too high in 4. On the same structures the error was 0.34 eV (15%) in HSE06-D3(BJ), 0.43 eV (19%) in rev-vdW-DF2, 0.49 eV (21%) in RPBE. Of 8 differences over 0.3 eV between those cases, r²SCAN+rVV10 had the right sign in 8, and was off by 0.63 eV (39%) on average. Most of the references rest on desorption peaks with an assumed prefactor, and are uncertain by about 15%. The largest misses, on diamond, are each for one mechanism. These checks, and any counts of repeated searches, are from calculations in our DFT code, another code. On our DFT code's structures for 81 cases, VASP's barriers and energies differed from that code's by a mean 0.016 eV in r²SCAN+rVV10 (1.4% of their mean size), by 0.009 eV or less in HSE06-D3(BJ) and RPBE (under 1%), and by 0.031 eV in rev-vdW-DF2 (3%). In the 38 quickest of 64 cases that were repeated whole, r²SCAN+rVV10's values differed by a median 0.013 eV (1%). But three of those searches ended with another path or site, and had values up to fourfold, or 1.5 eV, apart.", "In 94 random steps of this kind, a second search with two to four times the tries found a path more than 0.1 eV lower, or one with no barrier, in 6, where barriers averaged 1.0 eV. Six slower ones hadn't ended, and neither search can find a mechanism that wasn't among its routes.", "In our DFT code, a finer k-mesh moved barriers and reaction energies by under 0.01 eV on average (under 1%), and by 0.17 eV at most.", "Energies are electronic ones, extrapolated to no smearing, with no zero-point, thermal or entropy terms and no spin–orbit coupling. They hold for this slab and coverage, and the slab's size wasn't varied for this case."], "reacting_bonds": {"where_the_product's_search_began": "the two groups join and leave", "bonds_to_form": ["Br160–H159"], "bonds_to_break": ["Ge12–H159"], "pairs_that_the_search_drew_together": ["Si11–H159"], "bonds_free_to_break_or_stay": ["Si11–Br160"]}, "outcome": "No path for this step was found, so the barrier is unknown. One search ended thus: “The search hadn't ended after 90 DFT calculations.” The product is the lowest that a separate search with the potential found, relaxed by DFT.", "values": [{"quantity": "barrier", "definition": "No path was found.", "eV": null}, {"quantity": "reaction energy", "definition": "The energy of the products apart less that of the surface before the step. It's negative where the step releases energy. The surface after is the lowest of 3 relaxed forms.", "eV": {"r²SCAN+rVV10": 2.71, "HSE06-D3(BJ)": 2.73, "rev-vdW-DF2": 2.41, "RPBE": 1.91}, "agreement": "The slab's 3 methods with dispersion agree on the sign, and span 0.32 eV, or 12% of r²SCAN+rVV10's value. RPBE, without dispersion, has the same sign as r²SCAN+rVV10.", "zero_point_term_to_add_eV": {"r²SCAN+rVV10": -0.08}}], "notes": ["HSE06-D3(BJ)'s exact exchange is on VASP's coarser grid (PRECFOCK = Fast). "], "states": {"about": "All of these are r²SCAN+rVV10's, unless a key names another method. An atom's number is its place in the cell, and a bonded neighbour is any atom within about 1.3 times the sum of the covalent radii, which at a saddle can be a mere contact. Energies count from the surface before the step, with any arriving gas far away. Stiff vibrations are the harmonic ones above 1300 cm⁻¹, of the atoms around the reacting bonds alone. A slab's gap and edges are those of the whole thin slab at its k-points, surface states and underside included, so they aren't the material's own. Those points omit Γ, so they can overstate even the slab's gap, and serve only to compare states. Where a molecule has no bound empty level, its LUMO is a state of its box. The dipole is the whole cell's, and is positive where its positive end is on top. Bader's charges are left out where their basins were doubtful, and on a slab with covalent bonds between like atoms, where their signs can mislead. Hirshfeld's are on another scale, and are usually several times smaller. ", "in_order": [{"state": "the surface before the step", "is": "a minimum", "energy_eV": 0.0, "lengths_Å": {"Br160–H159": 3.84, "Ge12–H159": 1.53, "Si11–H159": 3.33, "Si11–Br160": 2.23}, "stiff_vibrations_per_cm": [2102], "bonded_neighbours_Å": {"Si11": "Br160 2.23, Si23 2.36, Si27 2.36, Ge12 2.45", "Ge12": "H159 1.53, Si24 2.39, Si28 2.39, Si11 2.45", "H159": "Ge12 1.53", "Br160": "Si11 2.23"}, "hirshfeld_charges_e": {"Si11": 0.09, "Ge12": 0.06, "H159": -0.04, "Br160": -0.06}, "gap_eV": {"r²SCAN+rVV10": 1.85, "HSE06-D3(BJ)": 2.29}, "band_edges_from_the_vacuum_eV": {"r²SCAN+rVV10": {"highest_filled": -6.31, "lowest_empty": -4.46}, "HSE06-D3(BJ)": {"highest_filled": -6.63, "lowest_empty": -4.34}}, "dipole_e_Å": -1.09}, {"state": "the surface after the step", "is": "a minimum", "bonded_neighbours_Å": {"Si11": "Si23 2.33, Si27 2.33, Ge12 2.41", "Ge12": "Si11 2.41, Si24 2.47, Si28 2.47"}, "hirshfeld_charges_e": {"Si11": 0.12, "Ge12": -0.03}, "gap_eV": {"r²SCAN+rVV10": 1.22, "HSE06-D3(BJ)": 1.63}, "band_edges_from_the_vacuum_eV": {"r²SCAN+rVV10": {"highest_filled": -6.19, "lowest_empty": -4.97}, "HSE06-D3(BJ)": {"highest_filled": -6.46, "lowest_empty": -4.82}}, "dipole_e_Å": -1.09}, {"state": "the leaving gas", "is": "a molecule of HBr", "lengths_Å": {"Br160–H159": 1.42}, "stiff_vibrations_per_cm": [2651], "bonded_neighbours_Å": {"H159": "Br160 1.42", "Br160": "H159 1.42"}, "hirshfeld_charges_e": {"H159": 0.09, "Br160": -0.09}, "homo_lumo_gap_eV": {"r²SCAN+rVV10": 6.77, "HSE06-D3(BJ)": 7.31}}]}, "structures": {"about": "Positions in Å of the reacting groups and the atoms that hold them, with the vacuum along +z. The slab is periodic in its plane, so two bonded atoms may be printed a cell apart. The minima and saddles are r²SCAN+rVV10's.", "the surface before the step": "Si11 8.39 7.69 14.98; Ge12 10.83 7.69 15.04; Si23 7.79 5.77 13.76; Si24 11.44 5.76 13.76; Si27 7.79 9.61 13.76; Si28 11.44 9.62 13.76; H159 11.37 7.69 16.47; Br160 7.57 7.69 17.06", "the surface after the step": "Si11 8.78 7.69 14.56; Ge12 11.04 7.69 15.38; Si23 7.78 5.74 13.75; Si24 11.43 5.83 13.80; Si27 7.78 9.63 13.75; Si28 11.43 9.54 13.80"}, "run_times": ["relaxations with the learned potential PET-MAD and D3(BJ) (160 atoms): 45 s on 8 vCPUs (AMD EPYC).", "search for the step's paths with the learned potential PET-MAD and D3(BJ), 2 runs (160 atoms): 3,131 to 3,547 s each on 16 vCPUs (AMD EPYC).", "r²SCAN+rVV10 relaxation in VASP, with the learned potential PET-MAD choosing the steps, 4 runs (158 to 160 atoms): 785 to 1,859 s each on 32 vCPUs (AMD EPYC, Intel Xeon).", "r²SCAN+rVV10 single point in VASP, after a rough start in RPBE, 5 runs (158 to 160 atoms): 594 to 3,579 s each on 32 vCPUs (AMD EPYC, Intel Xeon).", "r²SCAN+rVV10 search for saddles and their ends in VASP, with the learned potential PET-MAD choosing the steps, 2 runs (160 atoms): 86,846 to 87,212 s each on 32 vCPUs (AMD EPYC, Intel Xeon).", "search for the lowest product with the learned potential PET-MAD and D3(BJ) (160 atoms): 103 s on 16 vCPUs (Intel Xeon).", "r²SCAN+rVV10 relaxation of a molecule in VASP, with the learned potential PET-MAD choosing the steps (2 atoms): 70 s on 8 vCPUs (AMD EPYC).", "r²SCAN+rVV10 single point of a molecule in VASP, after a rough start in RPBE (2 atoms): 104 s on 8 vCPUs (AMD EPYC).", "rev-vdW-DF2 single point of a molecule in VASP, after a rough start in RPBE (2 atoms): 34 s on 8 vCPUs (AMD EPYC).", "RPBE single point of a molecule in VASP, after a rough start in RPBE (2 atoms): 16 s on 8 vCPUs (AMD EPYC).", "HSE06-D3(BJ) single point of a molecule in VASP, after a rough start in RPBE (2 atoms): 24 s on 8 vCPUs (AMD EPYC).", "rev-vdW-DF2 single point in VASP, after a rough start in RPBE, 2 runs (158 to 160 atoms): 612 to 617 s each on 16 vCPUs (AMD EPYC).", "RPBE single point in VASP, after a rough start in RPBE, 2 runs (158 to 160 atoms): 314 to 402 s each on 16 vCPUs (AMD EPYC).", "HSE06-D3(BJ) single point in VASP, after a rough start in RPBE, 2 runs (158 to 160 atoms): 4,313 to 6,787 s each on 32 vCPUs (AMD EPYC, Intel Xeon).", "r²SCAN+rVV10 force constants by finite differences in VASP, 2 runs (158 to 160 atoms): 6,628 to 12,672 s each on 32 vCPUs (AMD EPYC, Intel Xeon).", "r²SCAN+rVV10 force constants by finite differences in VASP (2 atoms): 251 s on 8 vCPUs (AMD EPYC)."]}